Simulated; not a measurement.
{"material": "amorphous SiO₂/largely crystalline HfO₂ with an oxide layer of 50% Ba and 50% Y, at 3.6×10¹⁴ cations/cm²", "family": "thinner and thicker dipole layers between amorphous silica and largely crystalline hafnia", "design": {"dopant": "Y", "codopant": "Ba", "share": 50, "cations": 4}, "added_cations_1e14_per_cm2": {"Ba": 1.81, "Y": 1.81}, "method": "Learned potentials made this structure. NEP89 quenched the two films, and PET-MAD relaxed them, and then, with every mass set to 25 u, melted the middle of the stack at 5000 K, held it at 3200 K for 4.5 ps, cooled it to 1400 K in 9 ps and then to 100 K, and relaxed it. r²SCAN at 500 eV (PAW, Γ point, dipole correction) then relaxed it for up to 12 steps, towards 0.12 eV/Å. Atoms tagged 0 stayed where the potentials put them, and those tagged 2 moved as one body. The undoped stacks' and crystalline oxides' values were calculated beforehand in the DFT code, with the same PAW files. A threshold shift is the vacuum step of a blank, which is the same stack with a layer of HfO₂, less this stack's. The blank's layer has as many cations as this one. What HSE06 adds to the blank is taken from a blank with eight. No cell was tested for whether bonds still join the silica to the hafnia.", "check_against_measurements": "At this dose the method failed its check. With La, Al and Y, mean shifts from the blank were 0.165 V off, where predicting no shift gives 0.166, though the three came out in the measured order. From the stack with no layer, which wasn't the check's zero, they were 0.05 V off. The measured values were interpolated or scaled from other doses, and the other elements and quantities are unchecked at this one. No measured shift was compared for Ba. Measured with Y alone, in other stacks: −0.14 V for 0.1 nm of its oxide, and −0.22 V for 0.7 nm (Zheng et al., IEEE Transactions on Electron Devices, 2022).", "limits": "There is no silicon channel, gate metal or fixed charge, and the layer was put at the interface by hand. The potentials have no explicit long-range electrostatics. PET-MAD's energies favour large dipoles more than r²SCAN's do, so it probably exaggerates differences between layers. The slab's free faces can set its gap. The melt's height is fixed by an assumed volume for each oxide, which the added thickness mostly repeats.", "note": "This is one small glass. Its step scatters from glass to glass by 0.6 to 1.2 V, depending on the layer, so only the mean of many is a prediction. A state's shares are as the DFT code divides it among the atoms, and another division would give other shares.", "zero_of_the_shifts": "The blank only adds HfO₂ to HfO₂, which should shift nothing, yet its vacuum step lies 0.21 ± 0.05 V from that of the stack with no layer, for an unknown cause. So the zero of these shifts is unsure by about that much, and those from the blank were mostly more negative than the measured ones.", "threshold_shift_of_all_cells_V": {"mean": -0.535, "standard_error": 0.074, "cells": 128, "mean_from_the_stack_with_no_layer": -0.322}, "r2SCAN": {"vacuum_step_hafnia_less_silica_eV": -1.072, "slab_gap_eV": 3.92, "highest_filled_state_shares": {"O": 0.95, "Si": 0.0, "Hf": 0.05, "Ba": 0.0, "Y": 0.0}, "lowest_empty_state_shares": {"O": 0.46, "Si": 0.01, "Hf": 0.52, "Ba": 0.01, "Y": 0.01}, "threshold_shift_V": -1.244, "largest_force_left_eV_per_angstrom": 0.062, "dopants": {"Ba": {"effective_coordination_number": 3.71, "oxygen_bond_angstrom": 2.597, "share_of_its_oxygens_on_Si": 0.5, "share_of_its_oxygens_on_Hf": 0.7}, "Y": {"effective_coordination_number": 4.78, "oxygen_bond_angstrom": 2.237, "share_of_its_oxygens_on_Si": 0.36, "share_of_its_oxygens_on_Hf": 0.82}}, "Si_O_Si_bridges": 44, "oxygens_on_one_Si": 8, "O_O_bonds": 0}, "structure_from_the_learned_potentials": {"cell_angstrom": [10.5, 10.5, 28.0], "elements": "O O Si O Si O O O O O Si Si O O O O O O O Si O O Si O O O O O Si O O O O Si O Si O Si O O Si O O O Si O O O Si O Si Si Si Si Si O O O O O O O O O Si Si Si Si O Si O Si Hf O O O Hf Hf O O O O O O Hf Hf O O O O O O O O O O O O O O O Hf Hf O O Hf Hf O O Hf Hf O O O Hf O O Hf Hf Hf O Hf O O O O O Hf O O Hf Hf O Hf O O O O Hf Hf O O Hf Hf Ba Y O O Y O O O Ba", "tags": "000100110111100000111011001101010000010101100100101111111100111110000000112212212121222121111221222222112111122221221122112121122211211112121112111111111", "positions_angstrom": [[3.497, 2.172, 6.241], [4.709, 10.22, 8.568], [0.591, 2.062, 8.603], [7.395, 2.546, 9.162], [2.102, 1.363, 6.251], [1.678, 7.81, 5.143], [9.797, 2.46, 12.48], [6.182, 4.591, 13.35], [9.574, 1.588, 8.259], [8.668, 0.774, 10.597], [6.641, 3.872, 9.667], [10.119, 5.925, 12.196], [5.295, 3.656, 10.502], [1.025, 2.388, 5.586], [9.637, 4.157, 6.334], [4.038, 8.484, 5.795], [7.383, 0.137, 8.21], [5.687, 0.768, 6.401], [5.212, 8.211, 10.384], [7.242, 5.156, 12.235], [9.937, 6.467, 10.654], [10.448, 8.305, 8.876], [4.588, 1.023, 9.546], [7.629, 4.503, 10.793], [1.365, 6.654, 7.524], [8.922, 6.267, 7.955], [7.837, 7.758, 9.74], [2.424, 8.022, 9.789], [2.509, 8.99, 5.901], [0.69, 4.678, 12.23], [2.26, 10.498, 5.376], [3.168, 1.209, 10.24], [4.19, 7.248, 8.172], [8.236, 1.189, 9.078], [9.948, 6.637, 5.608], [6.011, 10.142, 7.542], [7.526, 5.428, 5.914], [3.942, 7.331, 9.775], [5.747, 3.474, 6.316], [1.308, 10.45, 11.718], [4.978, 2.168, 6.856], [0.224, 6.964, 13.295], [8.736, 5.358, 12.806], [4.911, 2.234, 8.499], [9.001, 5.64, 6.463], [7.307, 8.927, 11.956], [5.216, 6.1, 6.276], [1.629, 1.094, 7.8], [0.654, 3.208, 12.921], [0.963, 3.523, 7.963], [6.716, 7.855, 10.912], [9.293, 7.167, 9.286], [5.741, 1.418, 12.314], [1.822, 1.284, 11.114], [7.349, 9.769, 13.303], [3.724, 6.098, 10.76], [6.524, 6.548, 11.823], [0.765, 2.078, 10.174], [6.573, 4.87, 8.369], [2.074, 9.091, 7.454], [7.203, 2.178, 12.34], [5.612, 0.838, 10.792], [8.652, 0.258, 13.198], [4.484, 2.213, 12.869], [8.636, 1.441, 12.067], [6.244, 4.941, 6.762], [4.938, 7.596, 6.804], [1.471, 7.997, 8.449], [6.199, 8.6, 7.076], [1.042, 6.544, 5.925], [1.518, 5.007, 5.641], [0.704, 3.779, 6.361], [9.916, 9.493, 18.501], [2.507, 0.452, 14.323], [6.352, 6.515, 21.041], [9.852, 3.992, 20.852], [6.664, 3.834, 18.715], [8.101, 5.399, 21.334], [8.097, 9.279, 22.787], [8.057, 10.056, 19.064], [6.352, 3.99, 20.85], [8.26, 5.313, 19.107], [2.851, 6.514, 21.043], [6.315, 4.809, 16.98], [4.601, 5.4, 21.333], [1.1, 0.152, 21.319], [8.104, 6.84, 22.854], [1.13, 5.187, 19.215], [9.85, 1.271, 21.033], [3.006, 9.93, 17.134], [9.308, 7.882, 17.157], [3.502, 4.393, 14.07], [4.67, 5.244, 19.219], [4.599, 9.28, 22.791], [4.601, 6.839, 22.857], [0.835, 7.896, 18.703], [6.348, 9.243, 20.838], [4.599, 4.026, 22.803], [9.851, 6.517, 21.032], [4.599, 1.584, 22.848], [9.851, 9.246, 20.836], [6.352, 7.989, 22.424], [5.154, 4.616, 15.183], [5.98, 10.476, 17.025], [2.851, 9.24, 20.837], [10.398, 7.042, 15.406], [10.08, 6.123, 18.459], [1.012, 3.014, 14.463], [7.684, 2.412, 18.123], [1.1, 5.4, 21.332], [9.851, 7.987, 22.419], [1.102, 4.026, 22.804], [1.1, 1.583, 22.85], [5.506, 6.725, 15.504], [2.851, 7.989, 22.424], [2.85, 1.266, 21.032], [6.688, 7.636, 17.817], [4.969, 6.383, 17.62], [9.851, 2.733, 22.432], [6.35, 2.732, 22.43], [4.746, 2.721, 18.49], [4.389, 1.196, 17.328], [8.1, 4.026, 22.806], [4.488, 0.028, 19.189], [2.849, 3.99, 20.848], [8.567, 6.366, 15.116], [10.188, 0.125, 16.861], [4.599, 0.15, 21.318], [1.096, 6.838, 22.854], [6.35, 1.267, 21.035], [1.52, 0.002, 15.981], [3.033, 2.382, 14.526], [8.1, 1.584, 22.852], [2.575, 8.966, 18.855], [1.127, 10.438, 19.188], [4.309, 7.988, 18.611], [0.311, 5.656, 16.692], [1.099, 9.278, 22.79], [7.309, 7.525, 15.903], [8.1, 0.153, 21.318], [4.881, 2.564, 15.634], [5.982, 0.155, 13.345], [6.146, 9.369, 18.696], [2.851, 2.732, 22.428], [8.012, 1.357, 16.009], [3.91, 4.291, 11.89], [2.552, 1.932, 16.577], [2.043, 2.538, 12.238], [2.904, 4.018, 18.487], [1.133, 8.645, 15.331], [7.52, 9.086, 14.735], [3.65, 5.178, 16.732], [2.309, 8.61, 12.813]]}, "structure_after_r2SCAN": {"cell_angstrom": [10.5, 10.5, 28.0], "elements": "O O Si O Si O O O O O Si Si O O O O O O O Si O O Si O O O O O Si O O O O Si O Si O Si O O Si O O O Si O O O Si O Si Si Si Si Si O O O O O O O O O Si Si Si Si O Si O Si Hf O O O Hf Hf O O O O O O Hf Hf O O O O O O O O O O O O O O O Hf Hf O O Hf Hf O O Hf Hf O O O Hf O O Hf Hf Hf O Hf O O O O O Hf O O Hf Hf O Hf O O O O Hf Hf O O Hf Hf Ba Y O O Y O O O Ba", "tags": "000100110111100000111011001101010000010101100100101111111100111110000000112212212121222121111221222222112111122221221122112121122211211112121112111111111", "positions_angstrom": [[3.497, 2.172, 6.241], [4.709, 10.22, 8.568], [0.591, 2.062, 8.603], [7.392, 2.544, 9.166], [2.102, 1.363, 6.251], [1.678, 7.81, 5.143], [9.822, 2.49, 12.47], [6.597, 4.535, 13.479], [9.574, 1.588, 8.259], [8.703, 0.765, 10.578], [6.67, 3.888, 9.679], [10.344, 5.917, 12.069], [5.322, 3.692, 10.506], [1.025, 2.388, 5.586], [9.637, 4.157, 6.334], [4.038, 8.484, 5.795], [7.383, 0.137, 8.21], [5.687, 0.768, 6.401], [5.246, 8.154, 10.407], [7.442, 5.147, 12.244], [10.082, 6.414, 10.541], [10.448, 8.305, 8.876], [4.596, 1.023, 9.538], [7.701, 4.512, 10.766], [1.365, 6.654, 7.524], [8.922, 6.267, 7.955], [7.891, 7.723, 9.804], [2.444, 8.036, 9.775], [2.509, 8.99, 5.901], [0.887, 4.631, 12.041], [2.26, 10.498, 5.376], [3.183, 1.254, 10.234], [4.19, 7.248, 8.172], [8.236, 1.189, 9.078], [9.948, 6.637, 5.608], [6.011, 10.142, 7.542], [7.526, 5.428, 5.914], [3.952, 7.332, 9.768], [5.747, 3.474, 6.316], [1.328, 10.361, 11.64], [4.978, 2.168, 6.856], [0.503, 6.937, 13.15], [8.985, 5.332, 12.687], [4.911, 2.234, 8.499], [9.001, 5.64, 6.463], [7.28, 8.93, 11.984], [5.216, 6.1, 6.276], [1.629, 1.094, 7.8], [0.697, 3.226, 12.863], [0.963, 3.523, 7.963], [6.751, 7.812, 10.957], [9.325, 7.152, 9.274], [5.77, 1.462, 12.264], [1.817, 1.221, 11.087], [7.357, 9.825, 13.292], [3.709, 6.086, 10.716], [6.628, 6.511, 11.892], [0.773, 2.061, 10.172], [6.573, 4.87, 8.369], [2.074, 9.091, 7.454], [7.234, 2.199, 12.254], [5.626, 0.822, 10.767], [8.679, 0.285, 13.158], [4.501, 2.255, 12.773], [8.667, 1.464, 12.031], [6.244, 4.941, 6.762], [4.938, 7.596, 6.804], [1.471, 7.997, 8.449], [6.199, 8.6, 7.076], [1.042, 6.544, 5.925], [1.518, 5.007, 5.641], [0.704, 3.779, 6.361], [10.039, 9.55, 18.333], [2.582, 0.576, 14.232], [6.499, 6.575, 20.863], [9.999, 4.052, 20.673], [6.789, 3.912, 18.558], [8.249, 5.46, 21.155], [8.245, 9.339, 22.609], [8.193, 10.107, 18.898], [6.499, 4.051, 20.671], [8.391, 5.383, 18.941], [2.999, 6.574, 20.865], [6.456, 4.881, 16.813], [4.748, 5.461, 21.155], [1.247, 0.212, 21.141], [8.252, 6.9, 22.675], [1.284, 5.261, 19.038], [9.998, 1.332, 20.855], [3.151, 10.005, 16.962], [9.424, 7.916, 17.009], [3.671, 4.46, 13.842], [4.816, 5.305, 19.039], [4.746, 9.34, 22.613], [4.749, 6.899, 22.678], [0.985, 7.963, 18.511], [6.496, 9.303, 20.66], [4.747, 4.086, 22.624], [9.999, 6.578, 20.853], [4.747, 1.644, 22.67], [9.999, 9.306, 20.658], [6.5, 8.05, 22.246], [5.311, 4.676, 15.023], [6.131, 10.574, 16.889], [2.999, 9.301, 20.659], [10.569, 7.097, 15.253], [10.218, 6.18, 18.306], [1.088, 3.175, 14.404], [7.827, 2.494, 17.995], [1.248, 5.46, 21.154], [9.999, 8.048, 22.24], [1.249, 4.086, 22.626], [1.248, 1.644, 22.672], [5.651, 6.776, 15.342], [2.999, 8.049, 22.246], [2.998, 1.327, 20.854], [6.804, 7.685, 17.683], [5.073, 6.446, 17.445], [9.999, 2.794, 22.253], [6.498, 2.793, 22.251], [4.894, 2.778, 18.342], [4.532, 1.253, 17.193], [8.247, 4.086, 22.628], [4.616, 0.08, 19.02], [2.997, 4.051, 20.67], [8.746, 6.563, 14.824], [10.272, 0.203, 16.706], [4.747, 0.211, 21.139], [1.244, 6.899, 22.675], [6.498, 1.327, 20.857], [1.626, 0.106, 15.887], [3.123, 2.501, 14.464], [8.248, 1.644, 22.674], [2.714, 9.034, 18.686], [1.262, 10.499, 18.994], [4.427, 8.052, 18.425], [0.395, 5.684, 16.53], [1.247, 9.339, 22.612], [7.461, 7.558, 15.787], [8.248, 0.214, 21.14], [4.981, 2.636, 15.5], [6.0, 0.22, 13.319], [6.284, 9.427, 18.53], [2.998, 2.793, 22.249], [8.135, 1.506, 15.861], [3.665, 4.189, 11.648], [2.657, 2.042, 16.501], [2.032, 2.439, 12.23], [3.02, 4.059, 18.304], [1.254, 8.743, 15.213], [7.534, 9.2, 14.743], [3.758, 5.237, 16.56], [2.54, 8.675, 12.826]]}, "run_times": ["melt and quench of 2 cells with the learned potential PET-MAD, 64 runs (153 atoms): 1,870 to 5,090 s each on 4 vCPUs (AMD EPYC, Intel Xeon).", "r²SCAN relaxation, 128 runs (153 atoms): 103 to 1,250 s each on 16 vCPUs (AMD EPYC, Intel Xeon).", "HSE06 single point, 4 runs (153 atoms): 381 to 768 s each on 16 vCPUs (AMD EPYC, Intel Xeon)."]}